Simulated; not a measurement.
{"material": "amorphous Ge₁₄As₈Se₇₈", "family": "selector and phase-change alloys", "design": {"base": "Se", "second": "Ge", "second_percent": 14, "third": "As", "third_percent": 8, "fourth": null, "fourth_percent": 0}, "nominal_atomic_percent": {"As": 8.0, "Ge": 14.0, "Se": 78.0}, "method": "One cell of this glass, which learned potentials quenched from the melt and DFT then relaxed. One cell's values scatter about the glass's. The melts were cooled under a load, which was chosen to bring six trial glasses near their measured densities. So fast a quench leaves more disorder than a real glass has, and the composition may really crystallise or unmix. VASP then calculated the cells in r²SCAN+rVV10 at one k-point, without spin. A cell counts as relaxed if no force is over 0.15 eV/Å. A learned potential proposes how the ions follow a strain or a field, and directions in which it slides are pinned. That can leave one cell's modulus a fifth too high. The moduli are Voigt's averages, an upper bound. Neighbours are counted within 0.4 Å of the sum of their covalent radii but not across four-membered rings, and their means are over the atoms. The mean bond length averages each kind of bond's median. The formation energy is from the elements' crystals and molecules, whose runs had their own cutoff and k-meshes, with no correction. The electrons' responses are plain r²SCAN's. The spectrum is of independent electrons on a finer mesh, with the empty bands raised by HSE06's shift. Tauc's line is fitted where α is 100,000 to 400,000 per cm. The index is at 1550 nm, from that spectrum alone. The index leaves out the defects' absorption, below the Tauc gap or under 0.25 eV in r²SCAN. A nearly gapless cell's index can be a fifth from the others'.", "check_against_measurements": {"summary": "Against measurements on chalcogenide films and glasses, this method's mean error, and its root-mean-square error in a change, were: density 3% low and 4% (32 cases, and 1 with no value); Young's modulus 14% low and 20% (32 cases); index 7% high and 11% (18 cases); dielectric constant κ 4% high and 24% (8 cases, and 2 with no value); Tauc gap 22% low and 29% (27 cases). Over amorphous materials of all sorts, they were 1% high and 2% for 50 bond lengths, and 1% high and 13% for 53 coordination numbers. Between like materials the Tauc gap did no better than predicting no change. There were too few cases to judge dielectric constant κ. No formation energy or thermal conductivity was compared.", "properties": {"density": {"bar": "met", "least_change_taken_as_resolved": "10%"}, "Young's modulus": {"bar": "missed, with an error in a change of 20%, against a bar of 13% and 44% for predicting no change", "least_change_taken_as_resolved": "22%"}, "refractive index": {"bar": "missed, with an error in a change of 11%, against a bar of 3.5% and 22% for predicting no change", "least_change_taken_as_resolved": "13%"}, "mean bond length": {"bar": "missed, with an error in a change of 2.7% among films, against a bar of 2% and 22% for predicting no change", "least_change_taken_as_resolved": "4%"}, "mean coordination number": {"bar": "missed, with an error in a change of 13% (15% among films), against a bar of 10% and 69% for predicting no change", "least_change_taken_as_resolved": "17%"}}, "failed": {"Tauc gap, between like materials": "an error in a change of 29%, against a bar of 9% and 24% for predicting no change"}}, "atoms_in_the_cell": {"As": 8, "Ge": 14, "Se": 78}, "density_g_per_cm3": 4.168, "youngs_modulus_gpa": 13.772, "mean_coordination": 2.36, "mean_bond_length_angstrom": 2.381, "formation_energy_ev_per_atom": -0.076, "static_dielectric_constant": 7.651, "refractive_index": 2.495, "tauc_gap_ev": 1.686, "bulk_modulus_gpa": 10.884, "shear_modulus_gpa": 5.342, "electronic_dielectric_constant": 6.149, "hse06_gap_between_levels_at_gamma_ev": 2.053, "failures": [], "structure_from_the_learned_potential": {"cubic_cell_side_angstrom": 14.541, "positions_angstrom": {"As": [[7.265, 10.294, 5.56], [9.643, 6.442, 1.638], [9.516, 5.704, 8.49], [12.471, 0.116, 1.607], [1.235, 3.38, 12.945], [0.237, 9.177, 9.685], [7.439, 8.34, 9.857], [12.012, 0.973, 11.062]], "Ge": [[0.073, 10.643, 2.824], [11.742, 7.144, 5.842], [7.401, 1.988, 3.669], [1.953, 8.873, 0.412], [6.967, 5.21, 10.937], [4.754, 10.54, 13.793], [8.41, 14.455, 11.749], [7.821, 13.32, 4.97], [8.15, 11.634, 14.146], [11.808, 11.728, 0.531], [14.399, 7.514, 12.3], [13.347, 4.244, 4.791], [0.269, 2.277, 9.593], [10.875, 2.716, 2.96]], "Se": [[4.1, 0.371, 2.875], [0.831, 0.408, 8.19], [13.712, 7.267, 8.679], [5.078, 11.893, 1.188], [0.951, 3.91, 1.975], [9.264, 5.766, 10.865], [13.338, 9.528, 11.618], [11.848, 4.863, 6.513], [7.753, 7.145, 7.78], [1.453, 4.256, 8.942], [13.899, 1.97, 5.077], [7.212, 11.061, 1.711], [0.508, 7.022, 14.519], [1.275, 10.956, 14.007], [10.204, 10.502, 13.784], [8.836, 12.528, 10.395], [3.254, 3.984, 2.408], [6.322, 3.973, 8.983], [4.082, 6.878, 7.384], [4.441, 13.072, 8.279], [13.86, 12.775, 5.623], [7.878, 0.326, 6.773], [8.329, 13.981, 14.08], [2.103, 3.386, 6.849], [3.57, 3.029, 12.48], [1.723, 7.661, 10.84], [3.531, 2.418, 4.089], [7.651, 10.938, 7.815], [11.842, 8.439, 7.82], [0.943, 1.36, 11.68], [5.648, 7.166, 10.988], [6.853, 4.214, 13.102], [6.422, 2.932, 1.748], [12.369, 4.501, 2.646], [6.558, 7.947, 3.037], [2.436, 11.969, 7.803], [0.812, 12.88, 2.394], [11.212, 12.789, 2.529], [9.769, 1.808, 11.348], [6.191, 1.608, 5.719], [4.792, 14.128, 11.831], [11.985, 5.127, 13.703], [12.9, 5.733, 11.653], [12.507, 2.776, 9.545], [13.707, 10.474, 5.056], [9.642, 7.788, 4.887], [6.446, 6.121, 4.565], [11.697, 1.178, 4.63], [5.849, 9.777, 8.772], [7.342, 7.024, 1.035], [4.915, 1.29, 0.925], [6.77, 10.523, 12.55], [9.321, 11.49, 5.109], [1.387, 13.27, 4.641], [11.15, 12.226, 10.636], [4.681, 4.826, 13.616], [3.002, 11.374, 12.426], [5.218, 12.309, 10.388], [10.419, 8.447, 2.761], [8.432, 3.604, 8.05], [2.275, 8.301, 6.968], [11.973, 13.924, 9.245], [2.934, 1.318, 7.621], [0.512, 5.897, 4.834], [4.27, 5.767, 5.29], [10.483, 7.013, 14.01], [8.447, 14.523, 3.039], [13.444, 7.487, 4.151], [4.134, 8.302, 14.273], [1.883, 9.092, 2.786], [10.717, 1.653, 0.865], [6.442, 1.006, 10.99], [8.973, 3.747, 3.93], [0.753, 2.15, 0.436], [12.8, 13.566, 13.968], [5.795, 12.118, 4.825], [2.952, 10.384, 6.121], [13.225, 9.874, 1.039]]}}, "structure_relaxed_by_dft": {"cubic_cell_side_angstrom": 14.577, "positions_angstrom": {"As": [[7.095, 10.289, 5.66], [9.65, 6.379, 1.535], [9.512, 5.726, 8.311], [12.358, 0.052, 1.708], [1.634, 3.822, 12.715], [0.212, 9.268, 9.674], [7.246, 8.136, 9.797], [12.055, 1.16, 11.183]], "Ge": [[14.57, 10.66, 2.853], [11.855, 7.097, 5.824], [7.533, 1.992, 3.91], [1.978, 8.977, 0.405], [7.216, 5.036, 11.029], [4.802, 10.503, 13.77], [8.443, 14.527, 11.786], [7.838, 13.345, 5.217], [8.16, 11.61, 14.16], [11.762, 11.687, 0.557], [14.486, 7.602, 12.328], [13.529, 4.265, 4.787], [0.269, 2.512, 9.571], [10.938, 2.778, 3.125]], "Se": [[3.441, 0.337, 2.54], [0.758, 0.632, 8.178], [13.757, 7.305, 8.721], [5.019, 11.886, 1.131], [0.953, 4.291, 1.872], [9.417, 5.867, 10.714], [13.405, 9.621, 11.657], [12.082, 4.835, 6.586], [7.57, 6.978, 7.691], [1.505, 4.452, 8.907], [14.193, 1.998, 4.728], [7.19, 11.208, 1.72], [0.546, 7.113, 14.541], [1.407, 11.095, 14.067], [10.175, 10.389, 13.909], [8.871, 12.645, 10.379], [3.237, 3.977, 2.171], [6.573, 3.769, 9.086], [3.965, 6.936, 6.964], [4.393, 13.14, 8.351], [13.478, 12.721, 5.646], [7.615, 0.284, 7.05], [8.402, 13.961, 14.099], [2.332, 3.549, 6.878], [3.841, 2.88, 12.914], [1.76, 7.815, 10.834], [3.434, 2.243, 3.799], [7.284, 10.831, 7.975], [11.904, 8.451, 7.777], [1.033, 1.736, 11.685], [5.647, 6.812, 11.063], [7.234, 4.048, 13.21], [6.362, 2.615, 1.926], [12.315, 4.663, 2.767], [6.75, 7.963, 2.943], [2.4, 12.052, 7.824], [0.569, 12.962, 2.496], [11.133, 12.689, 2.574], [9.75, 1.893, 11.408], [6.062, 1.508, 5.755], [4.889, 14.033, 11.969], [12.301, 5.084, 13.825], [13.086, 5.727, 11.725], [12.492, 2.891, 9.56], [13.644, 10.38, 5.068], [9.737, 7.696, 4.87], [6.284, 5.997, 4.216], [11.942, 1.247, 4.721], [5.524, 9.543, 8.868], [7.421, 7.172, 0.855], [5.611, 0.532, 1.305], [6.839, 10.42, 12.568], [9.226, 11.427, 5.436], [0.934, 13.42, 4.79], [11.178, 12.34, 10.727], [5.109, 4.679, 13.878], [3.073, 11.354, 12.381], [5.237, 12.298, 10.416], [10.469, 8.344, 2.728], [8.629, 3.507, 8.027], [2.183, 8.434, 6.796], [12.036, 14.098, 9.423], [2.922, 1.43, 7.671], [0.618, 5.952, 4.861], [4.022, 6.01, 4.751], [10.571, 6.812, 13.955], [8.72, 0.013, 3.412], [13.562, 7.525, 4.148], [4.138, 8.294, 14.328], [1.891, 9.211, 2.786], [10.621, 1.681, 1.053], [6.431, 0.981, 11.076], [9.082, 3.762, 4.229], [0.412, 2.897, 0.037], [12.622, 13.609, 14.065], [5.803, 12.204, 4.827], [2.937, 10.547, 6.079], [13.25, 9.884, 1.001]]}}, "run_times": ["melt and quench on a learned NEP in LAMMPS, and an anneal on PET-MAD-S 1.6, 6 runs (100 atoms): 648 to 734 s each on 4 vCPUs (Intel Xeon).", "r²SCAN+rVV10 relaxation in VASP, 6 runs (100 atoms): 418 to 1,949 s each on 16 vCPUs (AMD EPYC, Intel Xeon).", "r²SCAN response to a field in VASP, 4 runs (100 atoms): 1,123 to 1,448 s each on 16 vCPUs (AMD EPYC, Intel Xeon).", "r²SCAN+rVV10 force constants in VASP, 4 runs (100 atoms): 442 to 769 s each on 16 vCPUs (AMD EPYC).", "r²SCAN+rVV10 elastic constants in VASP, 6 runs (100 atoms): 684 to 1,363 s each on 16 vCPUs (AMD EPYC, Intel Xeon).", "HSE06 levels in VASP, 4 runs (100 atoms): 166 to 233 s each on 16 vCPUs (AMD EPYC, Intel Xeon).", "r²SCAN optical spectrum in VASP, 4 runs (100 atoms): 495 to 714 s each on 16 vCPUs (AMD EPYC, Intel Xeon)."]}